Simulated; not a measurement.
{"formula": "PtAu6In", "space_group": "Amm2", "property": "relaxed structure and formation energy", "method": {"name": "r²SCAN", "program": "dft", "known_error": "On alloys and other crystals with few anions or none in our tests, it missed measured formation enthalpies by 0.05 eV per atom and volumes by 1.5% on average. Its competing phases and elements may have used any of our builds. Put on one zero, their energies agreed within 0.13 meV per atom in nine of ten, but about one magnetic run in fifty ended in another state."}, "notes": ["A learned potential took the relaxation's first steps, and DFT finished it. No distortion of lower symmetry was looked for, except any that an order of spins or orbitals brings, so the crystal may be unstable against one.", "The values with spin–orbit coupling rest on a further run, with no atom moved. All the others leave it out.", "The hull is built from a list of measured and predicted phases of these elements, in the same method. Most of those were relaxed by a learned potential and then loosely by DFT, which in a few left the potential's cell as it was.", "In our tests the cohesive energies of 22 transition metals missed by 0.4 eV per atom on average, and a compound carries its elements' errors in proportion.", "The states at the Fermi level are averaged over about 0.1 eV.", "A label such as Au1 counts that element's sites, in the structure's order.", "The formation energy is relative to fcc Pt, fcc Au and tetragonal In.", "Our list of phases has no other structure of this formula, so none was compared."], "structure": {"cell": {"a": 4.821, "b": 5.857, "c": 9.949}, "sites": [["Pt", "2a", 0, 0, 0], ["Au", "2a", 0, 0, 0.4943], ["Au", "2b", 0.5, 0, 0.6558], ["Au", "4d", 0, 0.2462, 0.7471], ["Au", "4e", 0.5, 0.2497, 0.4048], ["In", "2b", 0.5, 0, 0.1503]], "relaxed_in": "r²SCAN", "before_relaxation": {"source": "a calculated one from the Alexandria database", "space_group": "Amm2", "cell": {"a": 4.831, "b": 6, "c": 9.981}, "sites": [["Pt", "2a", 0, 0, 0], ["Au", "2a", 0, 0, 0.4941], ["Au", "2b", 0.5, 0, 0.6599], ["Au", "4d", 0, 0.2454, 0.7472], ["Au", "4e", 0.5, 0.25, 0.4095], ["In", "2b", 0.5, 0, 0.1552]]}}, "values": {"formation_energy_eV_per_atom": -0.091, "energy_above_hull_meV_per_atom": 65, "cohesive_energy_eV_per_atom": 3.67, "band_gap_eV": 0.0, "states_at_fermi_level_per_eV_per_atom": 0.34, "unenhanced_sommerfeld_coefficient_mJ_per_K2_per_mol_of_atoms": 0.8, "density_g_per_cm3": 17.63, "volume_Å3_per_atom": 17.56, "magnetic_order": "none", "formation_energy_with_spin_orbit_eV_per_atom": -0.086, "band_gap_with_spin_orbit_eV": 0.0, "states_at_fermi_level_with_spin_orbit_per_eV_per_atom": 0.34, "dimensions_of_bonding": 3, "is_polar": true, "nearest_neighbours_Å": {"Pt–In": 2.84, "Au–In": 2.85, "Au–Au": 2.87, "Pt–Au": 2.87}, "neighbours": {"Pt": "2 In at 2.84 Å and 10 Au at 2.87 to 2.98 Å [anticuboctahedron]", "Au1": "10 Au (2 at 2.87, 4 at 2.90 and 4 at 2.96 Å) and 2 Pt at 2.93 Å [anticuboctahedron]", "Au2": "10 Au at 2.88 to 2.95 Å and 2 In at 2.93 Å [anticuboctahedron]", "Au3": "2 Pt at 2.87 and 2.90 Å, 8 Au at 2.87 to 2.97 Å and 2 In at 2.99 Å [anticuboctahedron]", "Au4": "2 In at 2.85 and 2.92 Å, 8 Au at 2.88 to 2.96 Å and 2 Pt at 2.98 Å [anticuboctahedron]", "In": "2 Pt at 2.84 Å and 10 Au at 2.85 to 2.99 Å [anticuboctahedron]"}, "lowest_mixture_of_other_formulas": [{"formula": "Au", "share_of_atoms": 0.75}, {"formula": "PtIn", "space_group": "P6_3/mmc", "share_of_atoms": 0.25, "formation_energy_eV_per_atom": -0.626, "structure_is_from": "OQMD"}], "energy_above_that_mixture_meV_per_atom": 65}, "notes_on_the_results": {"notes": ["No lower state came from starting with parallel or opposed spins."]}, "run_times": {"relaxation_and_ground_state": ["The learned potential PET-MAD, first guess at the structure, which DFT may not use (8 atoms): 6 s on 4 vCPUs (AMD EPYC).", "r²SCAN single point, 9 runs (8 atoms): from 15 s (240 k-points, light settings) to 45 s (600 k-points) on 4 vCPUs (Intel Xeon), summing to 3.7 min.", "r²SCAN single point, 5 runs (16 atoms, spin-polarised, light settings): from 9 s (120 k-points) to 83 s (128 k-points) on 16 vCPUs, summing to 2.7 min.", "r²SCAN relaxation (8 atoms, 256 k-points, 7 steps): 7 s on 16 vCPUs (AMD EPYC).", "r²SCAN single point with band energies (8 atoms, 336 k-points, bands at 266 k-points): 27 s on 16 vCPUs (Intel Xeon).", "r²SCAN single point with density of states (8 atoms, 126 k-points, 1,008-point k-mesh for the density of states): 44 s on 4 vCPUs (Intel Xeon).", "r²SCAN+SOC single point with density of states (8 atoms, 126 k-points, 1,008-point k-mesh for the density of states): 62 s on 16 vCPUs (Intel Xeon).", "Together these used 86 vCPU-minutes."]}}